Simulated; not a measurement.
{"formula": "Eu4OCl6", "space_group": "P6_3mc", "property": "a calculation that gave no result", "of": {"calculation": "magnetocrystalline anisotropy", "settings": {"functional": "r2SCAN", "self-consistent": true}}, "method": {"name": "magnetocrystalline anisotropy, for the crystal as relaxed in r²SCAN+rVV10", "program": "dft"}, "notes": ["The remaining notes are on the crystal's structure and ground state.", "r²SCAN can make the volume of a compound of divalent Eu 5% too small.", "r²SCAN puts europium's filled 4f states too high, so the real gap may be much wider than r²SCAN's.", "r²SCAN+rVV10 can choose the wrong magnetic order, or give one to a crystal that really has none."], "structure": {"cell": {"a": 9.348, "c": 7.056}, "sites": [["Eu", "2b", "1/3", "2/3", 0], ["Eu", "6c", 0.1962, 0.8038, 0.434], ["O", "2b", "1/3", "2/3", 0.329], ["Cl", "6c", 0.1408, 0.8592, 0.0399], ["Cl", "6c", 0.4678, 0.5322, 0.7205]], "relaxed_in": "r²SCAN+rVV10", "starting_structure": "a measured one from the Crystallography Open Database"}, "ground_state": {"method": "r²SCAN+rVV10", "program": "dft", "energy_above_hull_meV_per_atom": 0, "magnetic_order": "ferromagnetic"}, "notes_on_the_results": {"notes": ["The anisotropy is not settled, since the spins' response to spin–orbit coupling comes out unstable. An unstable response may be the method's fault, or the calculated collinear order may be no minimum."]}, "run_times": {"this_calculation": ["r²SCAN single point with force-theorem magnetic anisotropy, stopped by an error, 3 runs (22 atoms, 36 k-points, spin-polarised): 2.1 to 3.7 min each on 16 vCPUs (AMD EPYC), summing to 8.0 min."]}}